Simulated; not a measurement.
{"formula": "La6AmO12", "space_group": "R-3", "property": "relaxed structure and formation energy", "method": {"name": "r²SCAN", "program": "dft", "known_error": "On compounds of Pa to Cm in our tests, with or without rVV10, it missed over 50 measured formation enthalpies by 0.07 to 0.08 eV per atom and 147 volumes by 2.2% on average."}, "notes": ["DFT took every step of the relaxation. No distortion of lower symmetry was looked for, except any that an order of spins or orbitals brings, so the crystal may be unstable against one.", "The values with spin–orbit coupling rest on a further run, with no atom moved and the spins started along c. All the others leave it out. With Pa to Cm we haven't tested the coupling's effect on the formation energy against measurement, and it can differ much between functionals and between programs.", "The hull is built from a list of measured and predicted phases of these elements, in the same method. Most of those were relaxed by a learned potential and then loosely by DFT, which in a few left the potential's cell as it was.", "In our tests the cohesive energies of Th to Cm missed by up to 1 eV per atom.", "The density takes Am's mass number as 243.", "A label such as O1 counts that element's sites, in the structure's order.", "Our list of phases has no other structure of this formula, so none was compared.", "Nearly all the compounds of Am from which the hull is built are copies of like elements' compounds, so a missing competing phase is likelier than usual.", "A partly filled 5f shell has several states in r²SCAN, and a calculation can end in one that is up to 0.1 eV per atom above the lowest, with another gap and another ranking of the magnetic orders. In our tests against measurement, r²SCAN bound trivalent americium too weakly, by about 0.8 eV for each Am atom, and tetravalent by 0.4. So it can make americium divalent where it really isn't.", "The moments on americium are the spins alone, without the orbital moment, which opposes the spin and is usually as large or larger. The real moments on americium, and their order, may be quite different, or they may vanish.", "Americium has no stable isotope, so this crystal is radioactive.", "Its gap is called direct or indirect in the zone of the magnetic cell, which is twice as large as the crystal's primitive cell and folds its bands. r²SCAN puts the filled 5f levels of americium too high and the empty ones too low, so the real gap may be much wider than r²SCAN's, as it was by 1.5 to 2 eV in our tests of three dioxides.", "r²SCAN can choose the wrong magnetic order, or give one to a crystal that really has none."], "caution": "Some of these results are doubtful; see the notes after them.", "structure": {"cell": {"a": 10.436, "c": 10.015}, "sites": [["La", "18f", 0.0447, 0.254, 0.6465], ["Am", "3a", 0, 0, 0], ["O", "18f", 0.0359, 0.2264, 0.4035], ["O", "18f", 0.0423, 0.1893, 0.8933]], "relaxed_in": "r²SCAN", "before_relaxation": {"source": "a guess, made by putting other elements into another crystal's structure, with its cell estimated from like compounds, by learned potentials and a fit to DFT's volumes", "space_group": "R-3", "cell": {"a": 10.406, "c": 9.941}, "sites": [["La", "18f", 0.0446, 0.2537, 0.6468], ["Am", "3a", 0, 0, 0], ["O", "18f", 0.0361, 0.2263, 0.4033], ["O", "18f", 0.0403, 0.1882, 0.894]]}}, "values": {"formation_energy_eV_per_atom": -3.459, "energy_above_hull_meV_per_atom": 0, "cohesive_energy_eV_per_atom": 6.61, "band_gap_eV": 0.64, "gap_is_direct": true, "least_direct_gap_eV": 0.64, "density_g_per_cm3": 6.69, "volume_Å3_per_atom": 16.57, "magnetic_order": "antiferromagnetic", "kind_of_order_is_decided_in_this_method": false, "net_moment_μB_per_formula_unit": 0.0, "formation_energy_with_spin_orbit_eV_per_atom": -3.503, "band_gap_with_spin_orbit_eV": 0.63, "dimensions_of_bonding": 3, "is_polar": false, "nearest_neighbours_Å": {"Am–O": 2.09, "La–O": 2.35}, "neighbours": {"La": "7 O at 2.35 to 2.77 Å", "Am": "6 O at 2.09 Å [AmO₆ octahedron, angles 84 to 96°]", "O1": "4 La at 2.35 to 2.45 Å", "O2": "1 Am at 2.09 Å and 3 La (1 at 2.56, 1 at 2.58 and 1 at 2.77 Å)"}, "shortest_distances_of_other_pairs_Å": {"La–La": 3.82, "La–Am": 3.83}, "lowest_mixture_of_other_formulas": [{"formula": "La3AmO7", "space_group": "Cmcm", "share_of_atoms": 0.579, "formation_energy_eV_per_atom": -3.441, "structure_is_by_analogy": true}, {"formula": "La2O3", "space_group": "P-3m1", "share_of_atoms": 0.263, "formation_energy_eV_per_atom": -3.683, "structure_is_from": "the Materials Project"}, {"formula": "La2O2(O2)", "space_group": "C2/m", "share_of_atoms": 0.158, "formation_energy_eV_per_atom": -3.141, "structure_is_by_analogy": true}], "energy_above_that_mixture_meV_per_atom": -2}, "notes_on_the_results": {"notes": ["The lowest orders that were compared lie within 1 meV per magnetic atom of each other, so in this method the crystal would order only below about 10 K, if at all, unless other pairs of spins couple more strongly.", "Through its 7 O, La shares edges with 8 La and 1 Am, and corners with 2 La and 1 Am. Through its 6 O, Am shares edges with 6 La, and corners with 6 La.", "The formation energy is relative to double hcp La, distorted double hcp Am (antiferromagnetic in r²SCAN, unlike the real metal) and O₂ molecules.", "The relaxed crystal is itself among the listed phases, one built by analogy with a form of La₆UO₁₂.", "The magnetic order is undecided, since the lowest states are too close to rank with confidence.", "The gap depends on the order: in r²SCAN and on the same k-points, another state, with a net moment of 3.0 μB per formula unit, has a gap that is 0.08 eV narrower.", "Spin–orbit coupling changes the gap by at most a third, and on average narrows the direct gaps by under a third of the least one, so the bands are taken not to be inverted by it. Its band edges weren't searched for again with spin–orbit coupling, so its gap with that may be too wide."]}, "run_times": {"relaxation_and_ground_state": ["r²SCAN single point (19 atoms, 54 k-points, spin-polarised): 84 s on 4 vCPUs (Intel Xeon).", "r²SCAN single point, 13 runs (spin-polarised): from 9 s (19 atoms, 80 k-points, light settings) to 2.4 min (38 atoms, 40 k-points, light settings) on 16 vCPUs, summing to 8.2 min.", "r²SCAN relaxation (19 atoms, 81 k-points, spin-polarised, 6 steps): 73 s on 16 vCPUs (Intel Xeon).", "r²SCAN single point with band energies, 3 runs (38 atoms, spin-polarised): from 33 s (3×3×3 k-mesh, bands at 10 k-points) to 45 s (72 k-points, bands at 39 k-points) on 16 vCPUs (AMD EPYC), summing to 2.0 min.", "r²SCAN+SOC single point with band energies (38 atoms, 3×3×3 k-mesh, bands at 10 k-points): 11 min on 16 vCPUs (Intel Xeon).", "Together these used 6.2 vCPU-hours."]}}